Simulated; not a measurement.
{"material": "amorphous SiO₂/largely crystalline HfO₂ with an oxide layer of 75% P and 25% Ge", "family": "dipole layers between amorphous silica and largely crystalline hafnia", "design": {"dopant": "P", "codopant": "Ge", "share": 25}, "added_cations_1e14_per_cm2": {"Ge": 1.81, "P": 5.44}, "method": "Learned potentials made this structure. NEP89 quenched the two films, and PET-MAD relaxed them, and then, with every mass set to 25 u, melted the middle of the stack at 5000 K, held it at 3200 K for 4.5 ps, cooled it to 1400 K in 9 ps and then to 100 K, and relaxed it. r²SCAN at 500 eV (PAW, Γ point, dipole correction) then relaxed it for up to 12 steps, towards 0.12 eV/Å. Atoms tagged 0 stayed where the potentials put them, and those tagged 2 moved as one body. The undoped stacks' and crystalline oxides' values were calculated beforehand in the DFT code, with the same PAW files. A threshold shift is the vacuum step of a blank, which is the same stack with a layer of HfO₂, less this stack's. In trials with P alone, no chain of bonds joined the silica to the hafnia in 3 of 16 cells. The shift of such a cell is that of two separate faces with the oxide between them, and not of a bonded gate stack.", "check_against_measurements": "This method missed its check: for six elements, differences between mean shifts were 0.32 V off, where 0.25 was allowed and predicting no change gives 0.44. That supports a large change's direction, and not its size. The other quantities are unchecked. No measured shift was compared for Ge. No measured shift was compared for P.", "limits": "There is no silicon channel, gate metal or fixed charge, and the layer was put at the interface by hand. The potentials have no explicit long-range electrostatics. PET-MAD's energies favour large dipoles more than r²SCAN's do, so it probably exaggerates differences between layers. The slab's free faces can set its gap. The melt's height is fixed by an assumed volume for each oxide, which the added thickness mostly repeats.", "note": "This is one small glass. Its step scatters from glass to glass by 0.6 to 1.2 V, depending on the layer, so only the mean of many is a prediction. A state's shares are as the DFT code divides it among the atoms, and another division would give other shares.", "zero_of_the_shifts": "The blank only adds HfO₂ to HfO₂, which should shift nothing, yet its vacuum step lies 0.26 ± 0.05 V from that of the stack with no layer, for an unknown cause. So the zero of these shifts is unsure by about that much, and those from the blank were mostly more negative than the measured ones. This layer's mean shift is negative from the blank and positive from the stack with no layer, so the calculation doesn't show which way it moves a threshold.", "threshold_shift_of_all_cells_V": {"mean": -0.185, "standard_error": 0.107, "cells": 119, "mean_from_the_stack_with_no_layer": 0.08}, "r2SCAN": {"vacuum_step_hafnia_less_silica_eV": -1.458, "slab_gap_eV": 3.706, "highest_filled_state_shares": {"Si": 0.0, "O": 0.96, "Hf": 0.04, "P": 0.0, "Ge": 0.0}, "lowest_empty_state_shares": {"Si": 0.0, "O": 0.45, "Hf": 0.52, "P": 0.01, "Ge": 0.01}, "threshold_shift_V": -0.944, "largest_force_left_eV_per_angstrom": 0.102, "dopants": {"Ge": {"effective_coordination_number": 4.31, "oxygen_bond_angstrom": 1.776, "share_of_its_oxygens_on_Si": 0.22, "share_of_its_oxygens_on_Hf": 0.56}, "P": {"effective_coordination_number": 3.93, "oxygen_bond_angstrom": 1.535, "share_of_its_oxygens_on_Si": 0.17, "share_of_its_oxygens_on_Hf": 0.67}}, "Si_O_Si_bridges": 43, "oxygens_on_one_Si": 10, "O_O_bonds": 0}, "structure_from_the_learned_potentials": {"cell_angstrom": [10.5, 10.5, 30.0], "elements": "Si O O O O O Si Si Si O O Si O O O O Si O Si O O Si Si O O O Si O O Si O O Si Si O Si O Si O O Si Si Si O O O O O Si O O O O O O O O O Si O O O Si O Si O Si O O O Si O Hf Hf Hf O O O O O O O O O O O O Hf Hf Hf O O Hf Hf Hf O Hf Hf O Hf Hf O O O O O Hf O O O Hf Hf O Hf O O O Hf O Hf O O O O O O O O Hf O O O O O O Hf Hf Hf O Hf O O O O P P O Ge P O P P O O O O O O O O Ge O O O O O O O O O P", "tags": "111000101110100101011000000101000111100011001001010100101011011010010101222211222112211111121122212121211122111121112212211112222212212122211122111111111111111111111111111", "positions_angstrom": [[9.441, 6.056, 11.309], [8.99, 5.233, 9.936], [4.192, 10.226, 9.6], [1.648, 9.165, 5.63], [3.771, 7.743, 5.252], [7.476, 1.032, 5.893], [2.693, 2.495, 12.086], [8.667, 5.42, 8.306], [8.993, 5.738, 14.585], [3.434, 2.424, 13.508], [5.78, 4.061, 10.829], [5.131, 8.196, 6.039], [0.223, 10.016, 12.89], [7.151, 5.95, 8.186], [3.136, 3.356, 7.195], [6.1, 3.006, 15.373], [9.757, 3.975, 6.284], [9.113, 5.631, 12.922], [4.71, 3.02, 7.167], [3.792, 2.399, 10.921], [1.816, 4.386, 9.356], [0.182, 9.459, 6.246], [2.316, 7.725, 5.948], [6.136, 0.165, 7.915], [9.752, 8.157, 5.909], [8.655, 4.036, 7.472], [6.038, 0.501, 6.355], [1.852, 9.42, 10.821], [9.465, 2.635, 5.478], [1.902, 5.008, 10.871], [4.958, 1.707, 6.229], [1.26, 6.576, 5.529], [10.224, 6.617, 6.094], [3.408, 9.172, 10.531], [1.76, 3.814, 11.964], [5.263, 2.619, 10.283], [8.552, 7.085, 15.296], [5.891, 5.716, 7.197], [1.317, 1.88, 8.497], [0.708, 3.971, 7.001], [5.829, 10.405, 9.493], [5.034, 5.33, 11.57], [0.189, 0.71, 8.656], [9.818, 6.382, 7.665], [0.869, 7.933, 17.631], [0.458, 9.828, 7.822], [9.933, 0.17, 5.53], [6.146, 1.248, 10.386], [9.016, 1.282, 6.246], [1.703, 1.266, 11.935], [6.062, 6.858, 6.023], [10.371, 0.409, 10.222], [9.345, 1.273, 7.867], [4.539, 5.926, 8.089], [3.517, 7.712, 9.872], [2.402, 7.455, 7.558], [8.53, 7.433, 11.141], [9.585, 5.311, 5.356], [0.846, 0.016, 11.456], [3.457, 5.508, 11.09], [4.741, 8.423, 7.61], [4.258, 9.134, 11.886], [1.048, 10.131, 14.294], [5.104, 2.772, 8.712], [6.973, 7.963, 11.281], [5.697, 9.625, 5.533], [1.774, 3.389, 8.066], [0.615, 6.021, 11.172], [5.662, 4.224, 6.597], [4.985, 4.881, 13.128], [3.788, 7.325, 8.365], [6.593, 9.081, 10.128], [4.395, 4.563, 24.308], [7.895, 9.816, 24.326], [6.145, 1.899, 23.211], [7.895, 0.784, 22.934], [2.637, 3.287, 19.016], [7.823, 3.09, 17.26], [6.147, 8.522, 24.696], [4.396, 3.31, 22.723], [7.899, 8.565, 22.741], [7.571, 7.083, 18.333], [5.434, 1.923, 18.475], [6.143, 5.711, 24.741], [6.142, 0.465, 24.747], [4.022, 5.521, 15.619], [6.262, 2.249, 21.0], [4.188, 8.694, 20.629], [2.807, 8.949, 17.764], [5.937, 6.136, 19.151], [5.672, 7.277, 20.767], [4.395, 0.783, 22.926], [7.47, 8.392, 16.571], [1.062, 3.146, 20.455], [4.395, 9.818, 24.323], [0.895, 0.784, 22.927], [0.895, 4.565, 24.314], [7.086, 2.886, 19.248], [4.398, 8.563, 22.74], [3.634, 4.526, 17.757], [7.894, 4.563, 24.312], [0.447, 3.242, 16.67], [2.645, 0.468, 24.744], [7.616, 4.823, 19.71], [3.528, 0.33, 17.415], [4.071, 6.308, 18.42], [2.647, 7.153, 23.221], [9.642, 3.271, 24.687], [0.092, 4.736, 20.008], [9.798, 5.364, 17.482], [4.38, 2.375, 20.347], [0.847, 8.571, 20.724], [9.648, 8.524, 24.697], [4.417, 3.697, 14.58], [5.099, 4.169, 19.474], [9.894, 1.98, 21.037], [7.896, 6.039, 22.928], [9.644, 1.902, 23.215], [2.588, 7.48, 21.143], [9.647, 7.154, 23.222], [2.647, 5.712, 24.741], [2.343, 9.381, 19.67], [10.11, 10.125, 20.135], [9.868, 7.279, 20.69], [2.599, 1.957, 21.16], [2.646, 3.272, 24.679], [0.891, 3.311, 22.73], [9.646, 0.467, 24.748], [2.645, 1.9, 23.21], [7.895, 3.312, 22.726], [4.324, 7.415, 13.997], [9.645, 5.712, 24.742], [0.897, 6.036, 22.927], [8.415, 1.29, 19.197], [0.896, 8.562, 22.74], [9.198, 5.97, 19.291], [0.895, 9.818, 24.322], [6.146, 7.154, 23.22], [6.144, 3.27, 24.681], [1.803, 1.745, 16.82], [6.531, 9.983, 17.444], [1.078, 10.262, 17.329], [4.397, 6.036, 22.923], [2.645, 8.524, 24.694], [4.378, 7.02, 15.505], [7.007, 3.892, 16.262], [0.005, 5.21, 15.153], [5.176, 0.11, 18.312], [0.413, 4.78, 16.613], [2.558, 9.621, 14.075], [0.163, 9.077, 16.883], [6.927, 9.995, 13.662], [3.284, 3.027, 16.276], [0.45, 1.732, 18.954], [0.332, 9.026, 15.329], [7.371, 0.697, 12.971], [9.236, 9.22, 17.291], [6.048, 4.778, 17.105], [6.857, 8.675, 12.758], [7.654, 9.576, 14.931], [4.115, 9.129, 13.575], [1.178, 1.04, 15.083], [7.918, 4.605, 15.216], [4.636, 8.749, 18.608], [5.384, 10.122, 14.201], [1.777, 5.274, 17.065], [4.693, 0.212, 20.123], [5.943, 6.674, 11.291], [3.284, 7.852, 16.154], [5.74, 7.358, 16.057], [9.794, 1.06, 19.772]]}, "structure_after_r2SCAN": {"cell_angstrom": [10.5, 10.5, 30.0], "elements": "Si O O O O O Si Si Si O O Si O O O O Si O Si O O Si Si O O O Si O O Si O O Si Si O Si O Si O O Si Si Si O O O O O Si O O O O O O O O O Si O O O Si O Si O Si O O O Si O Hf Hf Hf O O O O O O O O O O O O Hf Hf Hf O O Hf Hf Hf O Hf Hf O Hf Hf O O O O O Hf O O O Hf Hf O Hf O O O Hf O Hf O O O O O O O O Hf O O O O O O Hf Hf Hf O Hf O O O O P P O Ge P O P P O O O O O O O O Ge O O O O O O O O O P", "tags": "111000101110100101011000000101000111100011001001010100101011011010010101222211222112211111121122212121211122111121112212211112222212212122211122111111111111111111111111111", "positions_angstrom": [[9.531, 6.065, 11.222], [9.039, 5.204, 9.906], [4.21, 10.234, 9.549], [1.648, 9.165, 5.63], [3.771, 7.743, 5.252], [7.476, 1.032, 5.893], [2.72, 2.49, 12.041], [8.667, 5.42, 8.306], [9.164, 5.66, 14.44], [3.494, 2.391, 13.441], [5.866, 4.03, 10.774], [5.131, 8.196, 6.039], [0.271, 9.954, 12.809], [7.151, 5.95, 8.186], [3.136, 3.356, 7.195], [6.337, 2.849, 15.118], [9.757, 3.975, 6.284], [9.22, 5.6, 12.796], [4.71, 3.02, 7.167], [3.823, 2.404, 10.885], [1.857, 4.383, 9.344], [0.182, 9.459, 6.246], [2.316, 7.725, 5.948], [6.136, 0.165, 7.915], [9.752, 8.157, 5.909], [8.655, 4.036, 7.472], [6.038, 0.501, 6.355], [1.875, 9.449, 10.734], [9.465, 2.635, 5.478], [1.972, 5.01, 10.845], [4.958, 1.707, 6.229], [1.26, 6.576, 5.529], [10.224, 6.617, 6.094], [3.433, 9.192, 10.486], [1.804, 3.824, 11.942], [5.303, 2.597, 10.263], [8.687, 6.978, 15.177], [5.891, 5.716, 7.197], [1.317, 1.88, 8.497], [0.708, 3.971, 7.001], [5.848, 10.395, 9.48], [5.122, 5.299, 11.505], [0.189, 0.71, 8.656], [9.818, 6.382, 7.665], [0.956, 7.888, 17.532], [0.458, 9.828, 7.822], [9.933, 0.17, 5.53], [6.175, 1.226, 10.377], [9.016, 1.282, 6.246], [1.716, 1.27, 11.887], [6.062, 6.858, 6.023], [10.348, 0.413, 10.213], [9.345, 1.273, 7.867], [4.539, 5.926, 8.089], [3.542, 7.711, 9.877], [2.402, 7.455, 7.558], [8.604, 7.434, 11.048], [9.585, 5.311, 5.356], [0.867, 0.019, 11.401], [3.537, 5.482, 11.061], [4.741, 8.423, 7.61], [4.298, 9.224, 11.831], [1.115, 10.053, 14.193], [5.104, 2.772, 8.712], [7.036, 7.93, 11.194], [5.697, 9.625, 5.533], [1.774, 3.389, 8.066], [0.702, 6.052, 11.098], [5.662, 4.224, 6.597], [5.13, 4.828, 13.053], [3.788, 7.325, 8.365], [6.625, 9.06, 10.071], [4.559, 4.476, 24.032], [8.059, 9.729, 24.05], [6.309, 1.812, 22.935], [8.059, 0.697, 22.658], [2.795, 3.179, 18.8], [8.041, 2.924, 17.022], [6.311, 8.434, 24.419], [4.56, 3.223, 22.447], [8.063, 8.478, 22.465], [7.729, 6.964, 18.13], [5.58, 1.818, 18.21], [6.307, 5.624, 24.465], [6.306, 0.378, 24.471], [4.15, 5.402, 15.465], [6.427, 2.106, 20.743], [4.358, 8.579, 20.361], [2.908, 8.894, 17.547], [6.138, 5.985, 18.963], [5.861, 7.176, 20.536], [4.559, 0.696, 22.65], [7.588, 8.27, 16.396], [1.229, 3.064, 20.222], [4.559, 9.731, 24.047], [1.059, 0.697, 22.651], [1.059, 4.478, 24.037], [7.236, 2.757, 18.989], [4.561, 8.476, 22.464], [3.8, 4.425, 17.575], [8.058, 4.476, 24.036], [0.624, 3.206, 16.426], [2.809, 0.38, 24.468], [7.822, 4.673, 19.475], [3.646, 0.256, 17.162], [4.304, 6.187, 18.236], [2.811, 7.066, 22.944], [9.806, 3.184, 24.41], [0.302, 4.67, 19.754], [9.955, 5.292, 17.262], [4.543, 2.233, 20.103], [1.008, 8.463, 20.462], [9.812, 8.437, 24.421], [4.605, 3.584, 14.466], [5.295, 4.024, 19.243], [10.046, 1.905, 20.773], [8.06, 5.952, 22.652], [9.808, 1.815, 22.939], [2.752, 7.366, 20.857], [9.811, 7.068, 22.945], [2.811, 5.625, 24.465], [2.512, 9.329, 19.462], [10.299, 10.05, 19.899], [10.015, 7.184, 20.472], [2.75, 1.848, 20.899], [2.81, 3.185, 24.403], [1.054, 3.224, 22.453], [9.81, 0.38, 24.472], [2.809, 1.814, 22.934], [8.059, 3.225, 22.45], [4.37, 7.296, 13.816], [9.809, 5.625, 24.465], [1.061, 5.949, 22.651], [8.574, 1.165, 18.957], [1.06, 8.475, 22.463], [9.366, 5.864, 19.075], [1.059, 9.731, 24.046], [6.31, 7.067, 22.944], [6.308, 3.182, 24.404], [1.927, 1.677, 16.654], [6.654, 9.874, 17.221], [1.164, 10.209, 17.164], [4.56, 5.95, 22.646], [2.809, 8.437, 24.417], [4.485, 6.899, 15.323], [7.227, 3.728, 16.027], [0.216, 5.211, 14.958], [5.292, 0.017, 18.041], [0.599, 4.739, 16.409], [2.611, 9.495, 14.013], [0.242, 9.021, 16.763], [6.971, 9.907, 13.589], [3.459, 2.934, 16.129], [0.593, 1.673, 18.694], [0.394, 8.945, 15.217], [7.319, 0.633, 12.887], [9.318, 9.15, 17.168], [6.264, 4.62, 16.855], [6.885, 8.595, 12.682], [7.813, 9.489, 14.781], [4.174, 9.036, 13.506], [1.275, 0.976, 14.935], [8.157, 4.459, 15.014], [4.736, 8.655, 18.332], [5.459, 9.95, 14.222], [1.944, 5.231, 16.905], [4.847, 0.103, 19.853], [6.016, 6.64, 11.195], [3.398, 7.719, 15.998], [5.864, 7.242, 15.831], [9.957, 0.974, 19.521]]}, "run_times": ["melt and quench of 2 cells with the learned potential PET-MAD, 64 runs (171 atoms): 2,592 to 8,457 s each on 4 vCPUs (AMD EPYC, Intel Xeon).", "r²SCAN relaxation, 127 runs (171 atoms): 116 to 1,870 s each on 16 vCPUs (AMD EPYC, Intel Xeon).", "HSE06 single point, 4 runs (171 atoms): 499 to 594 s each on 16 vCPUs (AMD EPYC)."]}